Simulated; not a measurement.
{"formula": "Mg8InGa2", "space_group": "P-1", "property": "optical response and colour of a metal", "method": {"name": "r²SCAN", "program": "dft", "known_error": "In our tests on 21 metals, its reflectance near 633 nm missed the measured one by 4 percentage points in the median, but by 19 to 28 in copper, TiN and AuAl₂, and in an earlier test by 38 in VN."}, "notes": ["The spectrum is that of independent particles, without local fields or spin–orbit coupling. The free electrons' damping isn't calculated, but taken as 0.1 eV. The transitions between bands are smeared by 0.1 eV, and their lifetimes, which would smooth peaks and dips, are left out.", "A reflectance is a flat surface's at normal incidence, and the colour is that of its mirror reflection in daylight. They and ε are means over polarisations. The film is free-standing and has that mean ε, and the sunlight is AM1.5G. The sphere is far smaller than the wavelength, and a value for a range is a mean over photon energy.", "The lowest plasmon is taken as the first energy at which ε₁ rises through zero with an ε₂ under 2, or under 5 if that zero is sharp. The strongest peak of energy loss can lie far higher. Over 8 eV ε₁ often grazes zero, so the plasmon can be many eV wide, and another zero could have counted. Its energy hasn't been tested against measurement."], "structure": {"cell": {"a": 5.32, "b": 5.355, "c": 8.292, "alpha": 91.51, "beta": 96.95, "gamma": 99.25}, "sites": [["Mg", "2i", 0.0866, 0.1751, 0.366], ["Mg", "2i", 0.2706, 0.5401, 0.0907], ["Mg", "2i", 0.3632, 0.7205, 0.4512], ["Mg", "2i", 0.4445, 0.9117, 0.814], ["In", "1a", 0, 0, 0], ["Ga", "2i", 0.1924, 0.3749, 0.7201]], "relaxed_in": "r²SCAN", "starting_structure": "a calculated one from the Alexandria database"}, "values": {"unscreened_plasma_energy_of_free_electrons_eV": 6.38, "least_unscreened_plasma_energy_over_polarisations_eV": 6.0, "polarisation_of_plasmon_and_onset": "in the direction in which the crystal conducts best", "lowest_plasmon_eV": 11.88, "interband_onset_eV": null, "reflectance_percent": {"450 nm": 87, "550 nm": 86, "633 nm": 85, "650 nm": 85}, "permittivity_at_633_nm": {"ε1": -35, "ε2": 20}, "interband_ε2": {"0.5 eV": 169, "0.75 eV": 98, "1 eV": 64, "1.25 eV": 52, "1.5 eV": 39, "2 eV": 18, "3 eV": 5.0, "5 eV": 0.99}, "plasmonic_quality_−ε1/ε2_at_633_nm": 1.7, "colour_CIELAB": {"L*": 94, "a*": 0, "b*": 0, "C*": 1}, "sunlight_absorbed_by_an_opaque_piece_percent": 15, "daylight_through_a_10_nm_film_percent": 16, "width_of_hyperbolic_range_eV": 0.0, "absorption_of_a_small_sphere_in_water_um2_per_um3": {"400 to 700 nm": 5.3, "700 to 1350 nm": 1.6}, "mean_interband_ε2_from_800_to_2500_nm": 77}, "ground_state": {"method": "r²SCAN", "program": "dft", "energy_above_hull_meV_per_atom": 68, "magnetic_order": "none"}, "notes_on_the_results": {"notes": ["The free electrons' plasma energy is 6.38 eV (6.8 at 30° from c, 6.3 at 49° from b and 6.0 at 49° from a). The plasmon is given for light polarised in the direction in which the crystal conducts best. With the transitions between bands, the lowest plasmon lies at 11.88 eV, where that polarisation's ε₁ rises through zero and ε₂, with the free electrons' part, is 0.08.", "For light polarised in the direction in which the crystal conducts best, the ε₂ of the transitions between bands is already over 1 at 0.3 eV, the lowest energy that is looked at, so no onset is given. A clear window, in which it stays under 1 just above the plasmon, is looked for only where the plasmon lies under 5 eV.", "At 633 nm, depending on the polarisation, the reflectance runs from 84 to 87%, a contrast of 3 points.", "The absorption of a small sphere of it in water has no strong, clear peak between 0.5 and 5 eV, but rises to 135 μm² per μm³ by 5 eV. The sphere's plasmon needs ε₁ near −3.5 and a small ε₂."]}, "run_times": {"this_property": ["r²SCAN single point with independent-particle optics (11 atoms, 280 k-points, 140-point k-mesh for the optics, 127 bands, k·p interpolation between the k-points): 65 s on 16 vCPUs (Intel Xeon)."]}}